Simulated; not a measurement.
{"formula": "La6CSe3S2", "space_group": "C2/m", "property": "electric field gradients and quadrupole couplings", "method": {"name": "r²SCAN+rVV10", "program": "dft", "known_error": "In our tests on 74 crystals, 83 quadrupole couplings of various elements lay typically 10% from the measured ones, and within 25% four times in five, though small ones can be far off."}, "notes": ["The gradients are for atoms at rest. Vzz is the tensor's principal value of largest size. A coupling is the size of eQVzz/h, for the isotope's tabulated quadrupole moment Q (Stone, IAEA, INDC(NDS)-0833, 2021). A site's number counts its element's sites in the structure's order."], "caution": "Some of these results are doubtful; see the notes after them.", "structure": {"cell": {"a": 7.211, "b": 12.483, "c": 7.345, "beta": 109.1}, "sites": [["La", "4i", 0.2369, 0, 0.7755], ["La", "8j", 0.2297, 0.156, 0.2213], ["C", "2a", 0, 0, 0], ["Se", "2d", 0, 0.5, 0.5], ["Se", "4h", 0, 0.1723, 0.5], ["S", "4g", 0, 0.3341, 0]], "relaxed_in": "r²SCAN+rVV10", "starting_structure": "a calculated one from the Alexandria database"}, "values": {"sites": {"La1": {"Vzz_1e21_V_per_m2": -4.41, "asymmetry": 0.11, "Vzz_axis": "towards a neighbouring C", "isotope": "139La", "quadrupole_coupling_size_MHz": 22.0, "highest_NQR_line_MHz": 4.7}, "La2": {"Vzz_1e21_V_per_m2": -4.87, "asymmetry": 0.1, "Vzz_axis": "towards a neighbouring C", "isotope": "139La", "quadrupole_coupling_size_MHz": 24.2, "highest_NQR_line_MHz": 5.19}, "C": {"Vzz_1e21_V_per_m2": 0.12, "asymmetry": 0.7}, "Se1": {"Vzz_1e21_V_per_m2": 3.67, "asymmetry": 0.56}, "Se2": {"Vzz_1e21_V_per_m2": -1.89, "asymmetry": 0.13}, "S": {"Vzz_1e21_V_per_m2": -0.18, "asymmetry": 0.51, "isotope": "33S", "quadrupole_coupling_size_MHz": 0.304, "highest_NQR_line_MHz": 0.158}}}, "ground_state": {"method": "r²SCAN+rVV10", "program": "dft", "energy_above_hull_meV_per_atom": 0, "magnetic_order": "none"}, "notes_on_the_results": {"notes": ["At C, Se1, Se2 and S, a coarser mesh of k-points may change the gradient by up to a quarter, or by 0.04 × 10²¹ V/m² where it is small."]}, "run_times": {"this_property": ["r²SCAN+rVV10 single point with electric field gradients, 2 runs (12 atoms): 20 s (288 k-points) and 27 s (600 k-points) on 16 vCPUs (AMD EPYC)."]}}